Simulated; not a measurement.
{"formula": "Cr4Al13Si4", "space_group": "F-43m", "property": "relaxed structure and formation energy", "method": {"name": "r²SCAN", "program": "dft", "known_error": "On magnetic metals in our tests, it missed measured formation enthalpies by 0.08 eV per atom and volumes by 2% on average."}, "notes": ["A learned potential took the relaxation's first steps, and DFT finished it. No distortion of lower symmetry was looked for, except any that an order of spins or orbitals brings, so the crystal may be unstable against one.", "The hull is built from a list of measured and predicted phases of these elements, in the same method. Most of those were relaxed by a learned potential and then loosely by DFT, which in a few left the potential's cell as it was.", "In our tests the cohesive energies of 22 transition metals missed by 0.4 eV per atom on average, and a compound carries its elements' errors in proportion.", "The states at the Fermi level are averaged over about 0.1 eV.", "A label such as Al1 counts that element's sites, in the structure's order.", "The formation energy is relative to antiferromagnetic bcc Cr, fcc Al and diamond Si.", "Our list of phases has no other structure of this formula, so none was compared.", "r²SCAN puts the magnetic metals Cr, Fe and Co too low in energy beside many of their compounds, so one that has been made can seem unstable, most of all where that element is among its competing phases. In our tests, the formation energies of CoSb, Co₂P, Zr₂Co, HfCo₂, FeGe, FeSi and Cr₃Si lay about 0.1 to 0.2 eV per atom above measured ones, but those of Pt's alloys with Cr or Fe (CrPt₃, FePt, FePt₃ and Fe₃Pt) lay about as far below.", "r²SCAN can give a metal moments that are too large, or that the real one lacks, and can choose the wrong order."], "structure": {"cell": {"a": 10.839}, "sites": [["Cr", "16e", 0.342, 0.342, 0.342], ["Al", "4a", 0, 0, 0], ["Al", "24f", 0.3095, 0, 0], ["Al", "24g", 0.5584, 0.25, 0.25], ["Si", "16e", 0.1275, 0.1275, 0.1275]], "relaxed_in": "r²SCAN", "before_relaxation": {"source": "a calculated one from the Materials Project", "space_group": "F-43m", "cell": {"a": 10.911}, "sites": [["Cr", "16e", 0.3422, 0.3422, 0.3422], ["Al", "4a", 0, 0, 0], ["Al", "24f", 0.3093, 0, 0], ["Al", "24g", 0.5591, 0.25, 0.25], ["Si", "16e", 0.1274, 0.1274, 0.1274]]}}, "values": {"formation_energy_eV_per_atom": -0.124, "energy_above_hull_meV_per_atom": 29, "cohesive_energy_eV_per_atom": 3.9, "band_gap_eV": 0.0, "states_at_fermi_level_per_eV_per_atom": 0.18, "unenhanced_sommerfeld_coefficient_mJ_per_K2_per_mol_of_atoms": 0.43, "density_g_per_cm3": 3.5, "volume_Å3_per_atom": 15.16, "magnetic_order": "ferromagnetic", "kind_of_order_is_decided_in_this_method": true, "net_moment_μB_per_formula_unit": 2.27, "dimensions_of_bonding": 3, "is_polar": false, "nearest_neighbours_Å": {"Cr–Si": 2.37, "Al–Si": 2.39, "Cr–Al": 2.45}, "neighbours": {"Cr": "3 Si at 2.37 Å, 6 Al (3 at 2.45 and 3 at 2.74 Å) and 3 Cr at 2.82 Å [icosahedron]", "Al1": "4 Si at 2.39 Å [tetrahedron]", "Al2": "2 Cr at 2.45 Å (163° apart), 2 Si at 2.78 Å and 8 Al (4 at 2.86 and 4 at 2.92 Å)", "Al3": "2 Cr at 2.74 Å, 2 Si at 2.75 Å and 8 Al (4 at 2.86 and 4 at 2.94 Å)", "Si": "3 Cr at 2.37 Å and 7 Al (1 at 2.39, 3 at 2.75 and 3 at 2.78 Å)"}, "shortest_distances_of_other_pairs_Å": {"Si–Si": 3.76}, "lowest_mixture_of_other_formulas": [{"formula": "CrAl3", "space_group": "I4/mmm", "share_of_atoms": 0.762, "formation_energy_eV_per_atom": -0.201, "structure_is_from": "the Materials Project"}, {"formula": "Si", "share_of_atoms": 0.191}, {"formula": "Al", "share_of_atoms": 0.048}], "energy_above_that_mixture_meV_per_atom": 29}, "measured": ["Measured: density 3.405 g/cm³ (α-(AlCrSi), cubic)."], "notes_on_the_results": {"notes": ["The relaxed crystal is itself among the listed phases, one from the Materials Project, and the Materials Project or the COD lists a sample in its space group."]}, "run_times": {"relaxation_and_ground_state": ["r²SCAN single point, 5 runs (21 atoms): from 7 s (5×5×5 k-mesh, light settings) to 38 s (128 k-points, spin-polarised, light settings) on 4 vCPUs (AMD EPYC), summing to 2.0 min.", "r²SCAN single point, 15 runs (spin-polarised): from 9 s (21 atoms, 6×6×6 k-mesh, light settings) to 25 min (84 atoms, 80 k-points) on 16 vCPUs (AMD EPYC), summing to 45 min.", "r²SCAN relaxation, 2 runs (21 atoms, 5×5×5 k-mesh, spin-polarised): 32 s (5 steps) and 5.1 min (7 steps) on 16 vCPUs (AMD EPYC).", "r²SCAN single point with band energies, 2 runs (21 atoms, 7×7×7 k-mesh, spin-polarised): 19 s (bands at 32 k-points) and 30 s (bands at 47 k-points) on 16 vCPUs (AMD EPYC).", "Together these used 14 vCPU-hours."]}}